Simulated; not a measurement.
{"formula": "CsIBr2", "space_group": "R-3m", "property": "refractive index and optical absorption", "method": {"name": "r²SCAN+rVV10 by independent particles, moved to HSE06's gap, without excitons, local fields, phonons or spin–orbit coupling", "program": "dft", "known_error": "In our tests on 54 crystals with direct gaps over 1.2 eV, it missed the refractive index measured below the gap by 3% on average, while Abbe numbers were about a quarter too high, and absorption near the edge was often only half the measured."}, "notes": ["Local fields, which are strong in a molecule or a molecular ion, would lower the index most along its bonds, and can halve the birefringence. If p, d or f levels of I form a band edge, spin–orbit coupling mixes them, which can brighten a weak or forbidden transition, though not one that parity forbids.", "The onsets share the error of HSE06's gap. In our tests on 150 semiconductors to which it gave 1 to 4 eV, HSE06 missed the measured gap by 0.3 eV on average, and was up to about 1 eV too narrow in ionic ones.", "Coordinates of k are in the reciprocal axes of the conventional cell.", "The remaining notes are on the crystal's structure and ground state.", "The gap of a halide in r²SCAN+rVV10 is typically 25 to 35% too narrow, by our tests.", "With spin–orbit coupling a gap in r²SCAN+rVV10 is usually too narrow, so it needn't be nearer the real one than the gap without."], "caution": "Some of these results are doubtful; see the notes after them.", "structure": {"cell": {"a": 5.944, "c": 23.211}, "sites": [["Cs", "3a", 0, 0, 0], ["I", "3b", 0, 0, 0.5], ["Br", "6c", 0, 0, 0.3828]], "relaxed_in": "r²SCAN+rVV10", "starting_structure": "a calculated one from the Alexandria database"}, "values": {"refractive_index_at_long_wavelengths": 1.69, "electronic_permittivity": 2.95, "refractive_index_at_589_nm": 1.76, "refractive_index_at_589_nm_by_polarisation": {"across c": 1.51, "along c": 2.26}, "birefringence_at_long_wavelengths": 0.604, "birefringence_at_589_nm": 0.749, "abbe_number": 13, "onset_of_direct_absorption_at_1_per_μm_eV": 3.48, "onset_above_band_gap_eV": 0.34, "onset_of_direct_absorption_at_10_per_μm_eV": 3.58, "direct_absorption_at_589_nm_per_μm": 0, "efficiency_of_an_ideal_solar_cell_0.5_μm_thick_by_direct_absorption_percent": 1.0}, "ground_state": {"method": "r²SCAN+rVV10", "program": "dft", "energy_above_hull_meV_per_atom": 122, "magnetic_order": "none"}, "notes_on_the_results": {"notes": ["Every transition is moved up by 0.78 eV, which makes the least direct gap 3.47 eV, as in HSE06. The band gap in HSE06 is 3.14 eV, and without phonons nothing is absorbed between the two.", "The transition across r²SCAN+rVV10's least direct gap, at a point near k = (0, 0, 0.95), is weak: its Kane energy 2|p|²/m is 0.09 eV, as a mean over polarisations (0.13 across c and 0.00 along c). That is summed over the 2 transitions within about 0.03 eV of the lowest. The first transition at that point whose mean Kane energy is 1 eV or more lies 1.06 eV higher.", "The polarisations' onsets lie close together: their spread, from where one reaches 1 per μm to where all do, is 0.03 eV.", "Up to 10 eV, the mean ε₂, smoothed by 0.1 eV, has peaks of 1.0 at 3.6 eV, 13 at 4.6 eV, 1.9 at 8.3 eV and 2.8 at 9.3 eV.", "The mean indices, the absorption, its onsets and the efficiency are from n and k averaged over the three principal polarisations, whose permittivities are the eigenvalues of the complex tensor. The electronic permittivity is the mean of those eigenvalues in the static limit, and so needn't be the mean index squared.", "Sunlight (AM1.5G) offers 1.2 mA/cm² above the band gap of 3.14 eV, of which a film 500 nm thick on a mirror, with no reflection at its front, absorbs 0.4 by direct transitions. With only the radiative loss of a perfect absorber with that gap, a film's efficiency would be 1.0%. With so indirect a gap a real film also absorbs with a phonon's help, as silicon does, and could be far more efficient.", "At photon energies where a polarisation has a negative ε₁ and an ε₂ under 0.05, it reflects light and hardly absorbs it, so its k counts as zero in the absorption, the onsets and the efficiency.", "Spin–orbit coupling, which is left out, narrows the least direct gap by 0.26 eV, and may move the onsets by as much.", "The remaining notes are on the crystal's structure and ground state.", "The crystal lies 122 meV per atom above another structure of this formula, one from our own calculations in space group Pnma."]}, "run_times": {"this_property": ["HSE06 single point with band energies (4 atoms, 49 k-points, bands at 4 k-points): 12 s on 16 vCPUs (Intel Xeon).", "r²SCAN+rVV10 single point with independent-particle optics (4 atoms, 108 k-points, 59 bands, k·p interpolation between the k-points): 20 s on 4 vCPUs (AMD EPYC).", "r²SCAN+rVV10 single point with independent-particle optics (4 atoms, 108 k-points, 1 k-point for the optics, 15 empty bands): 15 s on 4 vCPUs (AMD EPYC).", "Together these used 5.5 vCPU-minutes."]}}